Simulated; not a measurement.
{"formula": "Sc6RhIr5", "space_group": "Cmmm", "property": "Mössbauer parameters", "of": {"nucleus": "193Ir"}, "method": {"name": "r²SCAN", "program": "dft", "known_error": "These runs use's own PAW data, which differ from the ground state's."}, "notes": ["Spin–orbit coupling is left out, which can move the gradients at and beside Ir. In our tests it moved some heavy elements' by next to nothing, and Bi's in Bi₂Se₃ by over half."], "caution": "Some of these results are doubtful; see the notes after them.", "values": {"sites": {"Ir1": {"isomer_shift_mm_per_s": 1.21, "quadrupole_splitting_mm_per_s": -0.33}, "Ir2": {"isomer_shift_mm_per_s": 1.23, "quadrupole_splitting_mm_per_s": 0.19, "Vzz_1e21_V_per_m2": 1.22, "asymmetry": 0.16, "Vzz_axis": "along c"}, "Ir3": {"isomer_shift_mm_per_s": 1.05, "quadrupole_splitting_mm_per_s": -0.05}}, "mean_isomer_shift_mm_per_s": 1.16}, "structure": {"cell": {"a": 4.543, "b": 13.629, "c": 6.418}, "sites": [["Sc", "4k", 0, 0, 0.2493], ["Sc", "8n", 0, 0.3335, 0.2492], ["Rh", "2b", 0.5, 0, 0], ["Ir", "2c", 0.5, 0, 0.5], ["Ir", "4i", 0, 0.1665, 0], ["Ir", "4j", 0, 0.1668, 0.5]], "relaxed_in": "r²SCAN", "starting_structure": "a calculated one from the Alexandria database"}, "ground_state": {"method": "r²SCAN", "program": "dft", "energy_above_hull_meV_per_atom": 2, "magnetic_order": "none"}, "notes_on_the_results": {"notes": ["The parameters are for atoms at rest. Velocities are for the γ ray of 73 keV. The splitting has the sign of eQVzz, for the ground level's tabulated quadrupole moment Q of +751 mb (Stone, IAEA, INDC(NDS)-0833, 2021). A site's number counts its element's sites in the structure's order.", "At Ir1, a coarser mesh of k-points changes the quadrupole splitting by 0.10 mm/s.", "So its gradient, in 10²¹ V/m², isn't given as a value: Vzz = −2.14 along c and η = 0.24.", "At Ir3, a coarser mesh of k-points changes the quadrupole splitting by 0.05 mm/s.", "So its gradient, in 10²¹ V/m², isn't given as a value: Vzz = −0.28 along c and η = 0.96.", "By Löwdin's projections in the DFT code, Ir1's d orbitals hold 8.13 electrons, and dxy + dx²−y² − (dxz + dyz)/2 − dz² is −0.04, with z along the axis of Vzz; Ir2's d orbitals hold 8.13 electrons, and dxy + dx²−y² − (dxz + dyz)/2 − dz² is +0.03, with z along the axis of Vzz; Ir3's d orbitals hold 8.11 electrons, and dxy + dx²−y² − (dxz + dyz)/2 − dz² is +0.01, with z along the axis of Vzz. These counts move charge from anions to cations, so they compare only between sites with like neighbours, and to about 0.03 electron. A positive imbalance makes Vzz more positive, but uneven p orbitals, which aren't counted, often outweigh it.", "The isomer shift is against Ir metal, from the density at the nucleus by a straight line that is fitted to the measured shifts of 7 sites. So few sites make the known error itself unsure, and five of them are complex ions, which we calculated in salts of our own choice."]}, "run_times": {"this_property": ["r²SCAN single point with electric field gradients (12 atoms, 960 k-points): 1.8 min on 4 vCPUs (Intel Xeon).", "r²SCAN single point with electric field gradients on a coarser k-mesh as a check (12 atoms, 432 k-points): 54 s on 4 vCPUs (Intel Xeon).", "r²SCAN single point (12 atoms, 432 k-points): 43 s on 4 vCPUs (AMD EPYC).", "Together these used 13 vCPU-minutes."]}}